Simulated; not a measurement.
{"formula": "MgCd2O3", "space_group": "P-3m1", "property": "phonon spectrum", "method": {"name": "harmonic phonons by finite displacements in r²SCAN", "program": "The DFT code for the forces and phonopy 4.13 for the interpolation, with our own scripts for the force constants and sums", "known_error": "In our tests of r²SCAN on insulators without moments, the highest optical frequency at Γ, without any longitudinal shift, was typically 1.3% from the measured one (91 crystals) and the entropy at 298 K 1.2% (62), with nine in ten within about 6 and 4%, but one soft polar mode was 30% too low."}, "notes": ["The force constants are from frozen waves at 8 distinct wavevectors, on a superlattice that is at least 11 Å across.", "The LO–TO splitting is from Born charges and ε∞ found by perturbation theory with r²SCAN.", "The optical frequencies at Γ are without the shift of the longitudinal modes.", "The sums over the modes are given whether or not the crystal survives to each temperature, and leave out anharmonicity and thermal expansion.", "An instability between the calculated wavevectors could be missed, as could a weak one to a uniform strain.", "The Debye temperature is that of a Debye spectrum with the same mean frequency, and can lie far from the usual one, which rests on the sound waves.", "The dispersion's lines are in the reciprocal axes of the conventional cell, and run from Γ up to the wave that doubles the primitive cell. A point with * is interpolated, which is least sure for the lowest branches, and can make a real mode imaginary. At ζ = 0 the longitudinal modes have their shift for that direction.", "The remaining notes are on the crystal's structure and ground state.", "The gap of an oxide of Zn, Cd, In or tetravalent Sn in r²SCAN is often half the real one."], "structure": {"cell": {"a": 3.197, "c": 8.001}, "sites": [["Mg", "1a", 0, 0, 0], ["Cd", "2d", "1/3", "2/3", 0.3234], ["O", "1b", 0, 0, 0.5], ["O", "2d", "1/3", "2/3", 0.858]], "relaxed_in": "r²SCAN", "starting_structure": "a calculated one from the Open Quantum Materials Database"}, "values": {"has_imaginary_modes": false, "highest_frequency_cm-1": 575, "optical_frequencies_at_gamma_cm-1": [97, 97, 140, 140, 192, 262, 262, 279, 281, 281, 290, 290, 347, 510, 521], "highest_longitudinal_frequency_at_gamma_cm-1": 573, "frequencies_at_zone_boundary_cm-1": {"A": [55, 55, 66, 66, 110, 140, 150, 150, 257, 257, 287, 287, 288, 288, 322, 492, 514, 575], "L": [99, 113, 120, 126, 165, 183, 234, 257, 269, 285, 326, 339, 352, 364, 383, 432, 468, 488], "M": [99, 111, 113, 128, 154, 197, 234, 282, 283, 291, 311, 318, 351, 354, 374, 445, 479, 479]}, "dispersion_cm-1": {"(ζ, 0, 0)": {"ζ = 0": [0, 0, 0, 97, 97, 140, 143, 192, 262, 264, 279, 281, 281, 290, 347, 510, 520, 521], "ζ = 1/8*": [44, 45, 80, 99, 108, 157, 164, 199, 263, 269, 293, 295, 299, 315, 344, 492, 503, 526], "ζ = 1/4*": [76, 84, 105, 129, 130, 167, 192, 253, 272, 278, 297, 314, 327, 346, 365, 463, 472, 522], "ζ = 3/8*": [93, 110, 110, 130, 148, 185, 221, 277, 280, 295, 301, 325, 346, 355, 370, 445, 465, 504], "ζ = 1/2": [99, 111, 113, 128, 154, 197, 234, 282, 283, 291, 311, 318, 351, 354, 374, 445, 479, 479]}, "(ζ, ζ, 0)": {"ζ = 0": [0, 0, 0, 97, 97, 140, 143, 192, 262, 264, 279, 281, 281, 290, 347, 510, 520, 521], "ζ = 1/6": [92, 95, 113, 130, 132, 168, 208, 264, 272, 297, 307, 316, 324, 360, 372, 455, 463, 515], "ζ = 1/4*": [113, 121, 123, 134, 145, 179, 245, 287, 292, 313, 316, 337, 358, 363, 389, 436, 451, 482], "ζ = 1/3": [120, 120, 122, 152, 152, 171, 276, 295, 297, 297, 327, 327, 381, 407, 407, 420, 445, 445], "ζ = 1/2": [99, 111, 113, 128, 154, 197, 234, 282, 283, 291, 311, 318, 351, 354, 374, 445, 479, 479]}, "(0, 0, ζ)": {"ζ = 0": [0, 0, 0, 97, 97, 140, 140, 192, 262, 262, 281, 281, 290, 290, 311, 498, 510, 573], "ζ = 1/8*": [16, 16, 32, 94, 94, 142, 142, 187, 261, 261, 282, 282, 290, 290, 313, 497, 511, 573], "ζ = 1/4*": [31, 31, 64, 85, 85, 145, 145, 173, 260, 260, 284, 284, 290, 290, 317, 494, 513, 574], "ζ = 3/8*": [45, 45, 75, 75, 92, 149, 149, 154, 258, 258, 286, 286, 289, 289, 320, 492, 514, 575], "ζ = 1/2": [55, 55, 66, 66, 110, 140, 150, 150, 257, 257, 287, 287, 288, 288, 322, 492, 514, 575]}}, "density_of_states": {"bin_width_cm-1": 40, "percent_of_modes": [0, 2, 14, 12, 7, 3, 7, 18, 13, 6, 4, 7, 5, 1, 0]}, "mean_frequency_cm-1": 273, "mean_frequency_by_element_cm-1": {"Mg": 286, "Cd": 138, "O": 359}, "debye_temperature_of_the_mean_frequency_K": 524, "widest_gap_cm-1": 0, "zero_point_energy_meV_per_atom": 50.8, "vibrational_free_energy_meV_per_atom": {"50 K": 51, "100 K": 49, "200 K": 37, "298 K": 17, "600 K": -83, "1000 K": -274}, "vibrational_entropy_J_per_K_mol_atoms": {"50 K": 1.5, "100 K": 5.9, "200 K": 15.6, "298 K": 23.4, "600 K": 39.4, "1000 K": 51.8}, "isochoric_heat_capacity_J_per_K_mol_atoms": {"50 K": 3.6, "100 K": 9.8, "200 K": 17.9, "298 K": 21.2, "600 K": 23.9, "1000 K": 24.6}, "isochoric_specific_heat_at_298_K_J_per_g_K": 0.428, "mean_on_site_force_constant_N_per_m": {"Mg": 126, "Cd": 149, "O": 129}, "rms_displacement_along_one_axis_at_298_K_Å": {"Mg": 0.077, "Cd": 0.072, "O": 0.08}, "rms_displacement_along_one_axis_at_0_K_Å": {"Mg": 0.052, "Cd": 0.035, "O": 0.057}, "rms_displacement_by_axis_at_298_K_Å": {"Mg": {"c": 0.074, "perpendicular to c": 0.078}, "Cd": {"c": 0.072, "perpendicular to c": 0.073}, "O": {"c": 0.079, "perpendicular to c": 0.08}}}, "ground_state": {"method": "r²SCAN", "program": "dft", "energy_above_hull_meV_per_atom": 52, "magnetic_order": "none"}, "notes_on_the_results": {"notes": ["The zone's boundary is listed only where a wave doubles the cell. The softest mode there has 91% of its kinetic energy on Cd, and moves the atoms mostly perpendicular to c.", "The spectrum has no gap wider than 6 cm⁻¹."]}, "run_times": {"this_property": ["r²SCAN single point, 9 runs (6 atoms, 432 k-points): 10 to 22 s each on 4 vCPUs (AMD EPYC), summing to 2.7 min.", "r²SCAN single point, 33 runs: from 8 s (12 atoms, 216 k-points) to 41 s (36 atoms, 72 k-points) on 16 vCPUs (AMD EPYC), summing to 10 min.", "r²SCAN DFPT permittivity and Born charges with their ground state (6 atoms, 400 k-points, further k-points of its own for the field's response): 17 s on 16 vCPUs (AMD EPYC).", "phonopy, phonon spectrum and thermal properties from given force constants (6 atoms): 2 s on 4 vCPUs (Intel Xeon).", "phonopy, phonon density of states from given force constants (6 atoms): 2 s on 4 vCPUs (Intel Xeon).", "phonopy, phonon dispersion from given force constants (6 atoms): 1 s on 4 vCPUs (Intel Xeon).", "Together these used 3.0 vCPU-hours."]}}